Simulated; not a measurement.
{"material": "amorphous Si₉₂B₈ oxynitride with 92% N", "nominal_atomic_percent": {"B": 3.42, "N": 52.73, "O": 4.58, "Si": 39.27}, "how_its_cells_were_made": "The learned potential PET-MAD-S 1.6 cooled 6 melts of about 100 atoms (starting temperature 4000 to 4400 K) at 110 to 120 K/ps, with its pressure corrected to DFT's, to 45% of their starting temperature, and then to 300 K in a few ps. VASP, in r²SCAN+rVV10 without spin, then relaxed each glass's atoms and volume at 0 K. Springs kept the hot anions from pairing. So fast a quench leaves more disorder than a real glass has, and the composition may really crystallise or unmix.", "cells": 6, "density": {"method": "The volume that VASP's r²SCAN+rVV10 gave after the learned potential's quench.", "known_error": "It was 4% from the measured density (root mean square) in 45 oxide glasses and dense films.", "g_per_cm3": 2.97}, "thermal_conductivity": {"method": "Calculated by the harmonic theory of Allen and Feldman, in r²SCAN+rVV10 without spin, by our plane-wave PAW DFT code. That relaxed each cell's atoms again at its volume, to 0.003 eV/Å, and found its force constants by perturbation theory, at 500 eV and Γ. They were interpolated to 4×4×4 wavevectors, with the long-ranged forces of the Born charges. A mode's diffusivity sums its couplings to the others by the heat flux, and we gave that sum's delta function a Gaussian's standard deviation of 1.9 to 2 meV, which is four spacings of the lower half of the modes. The modes have Bose–Einstein statistics, and the structure is frozen at every temperature. Anharmonicity, the long free paths of sound waves, any electrons' heat and a film's interfaces are left out.", "known_error": "It usually reads low, and it failed its check on films. For about 55 bulk oxide glasses at room temperature, it gave a median 0.8 of the measured value, and 0.65 to 1.1 for eight in ten. About a quarter of those were measured as diffusivities, which we multiplied by our own heat capacities. For 19 oxide and nitride films the median was 0.8 too, but that range was 0.5 to 1.6, and it predicted the changes between one laboratory's films no better than assuming none. In–Zn and In–Ga–Zn oxides read 0.45 to 0.75, and no oxide of Hf or Zr could be checked. Other temperatures are nearly unchecked, and the cold values can be much lower still, as Si₃N₄'s was at 100 K.", "numerical_tests": "In tests on three to fourteen oxide cells each, other k-points, a higher cutoff or HSE06 moved the value at 300 K by under 2%. Twice the atoms moved Al₂O₃'s by 2%, and SiO₂'s by −1 ± 8%. VASP's force constants, with our own sum, agreed within 3% in two cells.", "cautions": ["Some of these results are doubtful; see the notes after them."], "at_300_k_w_per_m_k": 1.43, "its_standard_error_over_the_cells": 0.03, "by_cell_at_300_k_w_per_m_k": {"1": 1.35, "2": 1.42, "3": 1.47, "4": 1.47, "5": 1.36, "6": 1.5}, "thermal_diffusivity_at_300_k_mm2_per_s": 0.699, "by_temperature_w_per_m_k": {"100 K": 0.5, "150 K": 0.827, "200 K": 1.08, "250 K": 1.28, "300 K": 1.43, "400 K": 1.63, "500 K": 1.75, "600 K": 1.83}, "notes_on_the_results": {"cautions": ["In every cell, halving or doubling the Gaussian changes the value at 100 K by 17 to 22%."]}}, "minimum_thermal_conductivity": {"method": "Cahill and Pohl's formula, for comparison, with the speeds of sound from Voigt's averages of VASP's r²SCAN+rVV10 elastic constants. For those a learned potential proposed how the ions follow a strain.", "known_error": "For about 75 oxides and nitrides, the value at 300 K was a median 1.0 times the measured one, and 0.7 to 1.6 for eight in ten. Such cells' Young's moduli average about a fifth under the measured ones, so the speeds are probably a tenth low.", "longitudinal_and_transverse_speeds_km_per_s": [9.95, 5.76], "at_300_k_w_per_m_k": 1.6, "at_high_temperature_w_per_m_k": 2.4}, "thermodynamics": {"method": "Our harmonic sums over the same r²SCAN+rVV10 modes of our DFT code, at constant volume.", "known_error": "They weren't checked against measurements. They leave out anharmonicity, expansion, the glass transition and the configurational entropy.", "heat_capacity_j_per_g_k": {"100 K": 0.157, "150 K": 0.307, "200 K": 0.451, "250 K": 0.579, "300 K": 0.69, "400 K": 0.857, "500 K": 0.97, "600 K": 1.05}, "vibrational_entropy_at_300_k_j_per_k_and_mole_of_atoms": 9.75, "zero_point_energy_mev_per_atom": 114.0}, "vibrations": {"method": "Our sums over the same harmonic r²SCAN+rVV10 modes and Allen–Feldman diffusivities of our DFT code, with the cells pooled. A participation ratio is 1 where all atoms share a mode's energy equally.", "known_error": "They weren't checked against measurements. In four cells of various glasses, VASP's wavenumbers agreed within about 5 cm⁻¹ (root mean square). So small a cell describes the lowest band poorly, and overstates a localised mode's participation ratio.", "columns": ["per cent of the modes", "their mean diffusivity in mm²/s", "per cent of the conductivity at 300 K", "their mean participation ratio at Γ", "per cent of the infrared intensity at Γ, by the Born charges of every cell"], "by_wavenumber_per_cm": {"0 to 100": [0.7, 3.721, 6.7, 0.09, 0.0], "100 to 200": [6.4, 1.127, 18.4, 0.47, 0.4], "200 to 300": [10.9, 0.864, 22.2, 0.5, 0.8], "300 to 400": [12.9, 0.766, 20.9, 0.49, 2.1], "400 to 500": [12.2, 0.622, 14.0, 0.48, 5.8], "500 to 600": [8.2, 0.557, 7.0, 0.47, 5.3], "600 to 700": [9.3, 0.415, 4.8, 0.4, 7.0], "700 to 800": [9.1, 0.252, 2.3, 0.33, 15.1], "800 to 900": [8.7, 0.215, 1.4, 0.24, 22.9], "900 to 1000": [8.3, 0.231, 1.1, 0.22, 19.3], "1000 to 1100": [6.5, 0.261, 0.8, 0.19, 11.6], "1100 to 1200": [3.9, 0.233, 0.3, 0.12, 4.9], "1200 to 1300": [1.9, 0.1, 0.0, 0.06, 2.7], "1300 to 1400": [0.7, 0.082, 0.0, 0.03, 1.7], "1400 to 1500": [0.2, 0.024, 0.0, 0.02, 0.5]}}, "dielectric_response": {"method": "Perturbation theory in r²SCAN+rVV10 by our DFT code, on a shifted 2×2×2 mesh, with the ions' part from the harmonic modes at Γ. One soft mode can dominate that part in a cell, so these are medians over every cell.", "known_error": "These weren't themselves checked against measurements. In 356 oxide cells both constants were a median 2% above those of a method in VASP, whose static constant erred by about 25% against measured oxides. That one was 1.6 to 1.8 times too high for five of nine films with much La or Zr, and only 0.4 to 0.6 of the four highest measured constants, those of Nb₂O₅, SrTa₂O₆, LaLuO₃ and a bismuth borate.", "electronic_dielectric_constant": 3.99, "static_dielectric_constant": 7.93, "mean_born_charges_e": {"B": 2.1, "N": -2.42, "O": -2.07, "Si": 3.31}}, "run_times": ["r²SCAN+rVV10 relaxation, perturbation theory with a field and Allen–Feldman sums in our DFT code, 6 runs (98 to 101 atoms): 292 to 396 s each on 16 vCPUs (AMD EPYC)."]}